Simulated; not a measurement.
{"formula": "C7H7BO3", "space_group": "Cc", "property": "electric field gradients and quadrupole couplings", "method": {"name": "r²SCAN+rVV10", "program": "dft", "known_error": "In our tests on 74 crystals, 83 quadrupole couplings of various elements lay typically 10% from the measured ones, and within 25% four times in five, though small ones can be far off."}, "notes": ["The gradients are for atoms at rest. Vzz is the tensor's principal value of largest size. A coupling is the size of eQVzz/h, for the isotope's tabulated quadrupole moment Q (Stone, IAEA, INDC(NDS)-0833, 2021). A site's number counts its element's sites in the structure's order.", "Our tests had no ²H. Where water or a CH₃, NH₃ or NH₄ group turns, a measured coupling is an average, and can be far smaller.", "The remaining notes are on the crystal's structure and ground state.", "In a crystal of molecules, the gap in r²SCAN+rVV10 was typically 35 to 45% narrower than by G₀W₀ in our tests."], "structure": {"cell": {"a": 10.953, "b": 9.786, "c": 6.915, "beta": 118.67}, "sites": [["C", "4a", 0, 0.0034, 0], ["C", "4a", 0.0011, 0.1444, 0.9979], ["C", "4a", 0.2614, 0.3542, 0.4247], ["C", "4a", 0.2611, 0.4958, 0.4244], ["C", "4a", 0.3802, 0.1343, 0.4597], ["C", "4a", 0.3798, 0.4305, 0.9614], ["C", "4a", 0.3812, 0.2832, 0.4602], ["H", "4a", 0.0932, 0.0521, 0.5302], ["H", "4a", 0.0929, 0.2005, 0.0232], ["H", "4a", 0.1679, 0.4508, 0.8995], ["H", "4a", 0.1695, 0.2979, 0.3992], ["H", "4a", 0.1744, 0.2405, 0.7689], ["H", "4a", 0.2835, 0.0842, 0.4359], ["H", "4a", 0.4923, 0.1032, 0.0327], ["B", "4a", 0.3795, 0.2701, 0.9585], ["O", "4a", 0.0046, 0.2968, 0.5571], ["O", "4a", 0.2617, 0.1927, 0.8618], ["O", "4a", 0.4799, 0.0649, 0.4847]], "relaxed_in": "r²SCAN+rVV10", "starting_structure": "a measured one from the Crystallography Open Database"}, "values": {"sites": {"C1": {"Vzz_1e21_V_per_m2": 3.31, "asymmetry": 0.05}, "C2": {"Vzz_1e21_V_per_m2": 3.45, "asymmetry": 0.15}, "C3": {"Vzz_1e21_V_per_m2": 3.57, "asymmetry": 0.14}, "C4": {"Vzz_1e21_V_per_m2": 3.35, "asymmetry": 0.05}, "C5": {"Vzz_1e21_V_per_m2": 5.35, "asymmetry": 0.27}, "C6": {"Vzz_1e21_V_per_m2": 4.13, "asymmetry": 0.4}, "C7": {"Vzz_1e21_V_per_m2": 2.52, "asymmetry": 0.37}, "H1": {"Vzz_1e21_V_per_m2": 2.87, "asymmetry": 0.06, "isotope": "2H", "quadrupole_coupling_size_MHz": 0.198, "highest_NQR_line_MHz": 0.152}, "H2": {"Vzz_1e21_V_per_m2": 2.85, "asymmetry": 0.03, "isotope": "2H", "quadrupole_coupling_size_MHz": 0.197, "highest_NQR_line_MHz": 0.149}, "H3": {"Vzz_1e21_V_per_m2": 2.79, "asymmetry": 0.07, "isotope": "2H", "quadrupole_coupling_size_MHz": 0.193, "highest_NQR_line_MHz": 0.148}, "H4": {"Vzz_1e21_V_per_m2": 2.81, "asymmetry": 0.06, "isotope": "2H", "quadrupole_coupling_size_MHz": 0.194, "highest_NQR_line_MHz": 0.148}, "H5": {"Vzz_1e21_V_per_m2": 3.49, "asymmetry": 0.06, "isotope": "2H", "quadrupole_coupling_size_MHz": 0.241, "highest_NQR_line_MHz": 0.184}, "H6": {"Vzz_1e21_V_per_m2": 2.46, "asymmetry": 0.03, "isotope": "2H", "quadrupole_coupling_size_MHz": 0.17, "highest_NQR_line_MHz": 0.129}, "H7": {"Vzz_1e21_V_per_m2": 2.99, "asymmetry": 0.08, "isotope": "2H", "quadrupole_coupling_size_MHz": 0.206, "highest_NQR_line_MHz": 0.159}, "B": {"Vzz_1e21_V_per_m2": 3.08, "asymmetry": 0.31, "Vzz_axis": "along c", "isotope": "11B", "quadrupole_coupling_size_MHz": 3.02, "highest_NQR_line_MHz": 1.53}, "O1": {"Vzz_1e21_V_per_m2": 9.16, "asymmetry": 0.32, "isotope": "17O", "quadrupole_coupling_size_MHz": 5.67, "highest_NQR_line_MHz": 1.67}, "O2": {"Vzz_1e21_V_per_m2": 10.4, "asymmetry": 0.18, "isotope": "17O", "quadrupole_coupling_size_MHz": 6.47, "highest_NQR_line_MHz": 1.93}, "O3": {"Vzz_1e21_V_per_m2": -16.8, "asymmetry": 0.22, "isotope": "17O", "quadrupole_coupling_size_MHz": 10.4, "highest_NQR_line_MHz": 3.09}}}, "ground_state": {"method": "r²SCAN+rVV10", "program": "dft", "energy_above_hull_meV_per_atom": 208, "magnetic_order": "none"}, "notes_on_the_results": {"notes": ["By Löwdin's projections, B's p orbital along the axis of Vzz holds 0.49 electrons, and the two across it 0.65 each on average. These counts move charge from anions to cations, so they compare only between sites with like neighbours, and to about 0.03 electron. In our tests an imbalance of under 0.2 electron followed the gradient poorly.", "The remaining notes are on the crystal's structure and ground state.", "Its volume ends 6% smaller than in the measured structure from which it began. The calculation leaves out thermal and zero-point expansion."]}, "run_times": {"this_property": ["r²SCAN+rVV10 single point with electric field gradients (36 atoms, 120 k-points): 15 s on 16 vCPUs (AMD EPYC).", "r²SCAN+rVV10 single point (36 atoms, 120 k-points): 19 s on 16 vCPUs (AMD EPYC).", "Together these used 9.1 vCPU-minutes."]}}